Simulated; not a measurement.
{"formula": "Mg3ZnTe4", "space_group": "P-43m", "property": "point defect", "of": {"defect": "Ho on Zn's site"}, "method": {"name": "HSE06 supercell at one k-point, with the atoms held where r²SCAN+rVV10 left them after a search in PBEsol, and corrected for its size, with the 4f electrons of Ho held in the core, as many as Ho³⁺ has", "program": "VASP 6.6.1, with our DFT code for the band gap and the permittivities, and pydefect 0.10.1 for the correction", "known_error": "This sort of defect wasn't checked systematically, but donors' levels deeper than 0.1 eV were 0.3 eV from measured ones on average, and anion vacancies' 0.5 eV; any level at which the 4f shell of Ho gains or loses an electron is missing, and so is any charge that needs one."}, "notes": ["The 4f electrons of Ho are held in the core, so any band edge, level or trapping that they would bring is left out.", "Only the nearest neighbours are listed, so longer bonds may be left out.", "The remaining notes are on the crystal's structure and ground state.", "The gap in r²SCAN+rVV10 is typically 20 to 30% too narrow, by our tests.", "With spin–orbit coupling a gap in r²SCAN+rVV10 is usually too narrow, so it needn't be nearer the real one than the gap without."], "caution": "Some of these results are doubtful; see the notes after them.", "structure": {"cell": {"a": 6.351}, "sites": [["Mg", "3c", 0, 0.5, 0.5], ["Zn", "1a", 0, 0, 0], ["Te", "4e", 0.242, 0.242, 0.242]], "relaxed_in": "r²SCAN+rVV10", "starting_structure": "a calculated one from the Alexandria database"}, "values": {"host_band_gap_eV": 2.82, "stable_charges": [1, 0], "transition_levels": [{"charges": "+1/0", "above_valence_band_eV": 2.77, "below_conduction_band_eV": 0.05}]}, "ground_state": {"method": "r²SCAN+rVV10", "program": "our DFT code", "energy_above_hull_meV_per_atom": 15, "magnetic_order": "none"}, "notes_on_the_results": {"notes": ["Charges from +1 to −1 were calculated, in a supercell of 48 atoms whose images lie 11.0 Å apart. There, at one k-point, VASP relaxed ten defect structures with PBEsol, and then, with r²SCAN+rVV10, the best at each charge that the defect held. A relaxation stops, often at its first step in the second functional, once it is predicted to gain under 4 meV more in the first or 8 meV in the second, and that gain is counted. One that runs out of steps may have up to 50 meV left. The size correction (after Kumagai and Oba) uses a static permittivity of 8.0.", "VASP then ran HSE06 on four of the defect's structures and on the perfect cell, with the atoms held. Those are the states that were stable in r²SCAN or might become so, and the hybrid hasn't tested any other charge. The valence-band top is the perfect cell's highest level, moved by r²SCAN's step from its k-point to the true top, and the gap of 2.8 eV is HSE06's by our DFT code. These values leave out spin–orbit coupling, which narrows the ground state's gap by 0.26 eV.", "As the Fermi level rises through the gap, the defect's charge goes from +1 to 0. (+1/0) lies 2.77 eV above the valence-band top and 0.05 eV below the conduction-band bottom. No negative state was found to be stable in the gap (though the crossing (0/−1) lies only 0.04 eV inside the conduction band).", "Counting from the valence-band top, the study from r²SCAN+rVV10's energies, in the same gap, has (+1/0) at 2.69 eV.", "At a charge of +1, it has 4 Te at 2.92 Å, where Zn had 4 Te at 2.66 Å. At a charge of 0, with one unpaired electron and 71% of the atoms' spin on one Ho, it has 4 Te at 2.93 to 3.06 Å, where Zn had 4 Te at 2.66 Å, and lies 0.5 Å off the site.", "HSE06 often makes so wide a gap too narrow, by a few tenths of an eV or, in the widest, by over 2 eV, so levels may lie further from one edge or both than is given, and one just inside the true gap may be missed."]}, "run_times": {"this_property": ["Our DFT code, r²SCAN single point, 2 runs (8 atoms): 4 s (32 k-points) and 30 s (256 k-points) on 4 vCPUs (Intel Xeon).", "Our DFT code, r²SCAN single point with band energies, 3 runs (8 atoms): from 7 s (32 k-points, bands at 4 k-points) to 11 s (32 k-points, bands at 19 k-points) on 4 vCPUs (Intel Xeon), summing to 25 s.", "Our DFT code, HSE06 single point (8 atoms, 32 k-points): 23 s on 16 vCPUs (Intel Xeon).", "Our DFT code, r²SCAN DFPT Γ-point phonons, permittivity and Born charges with their ground state (8 atoms, 54 k-points, 96-point k-mesh for the field's response in a reduced basis): 14 min on 4 vCPUs (Intel Xeon).", "pydefect, finite-size charge corrections, 17 runs: 2 s each on 4 vCPUs, summing to 34 s.", "Its runs, timed or not, include those on the perfect crystal, and the semilocal search for the defect's structures."]}}